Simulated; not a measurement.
{"formula": "Hf2Ti3C4", "space_group": "C2/m", "property": "relaxed structure and formation energy", "method": {"name": "r²SCAN", "program": "dft", "known_error": "On alloys and other crystals with few anions or none in our tests, it missed measured formation enthalpies by 0.05 eV per atom and volumes by 1.5% on average. Its competing phases and elements may have used one too. Put on one zero, their energies agreed within 0.13 meV per atom in nine of ten, but about one magnetic run in fifty ended in another state."}, "notes": ["A learned potential took the relaxation's first steps, and DFT finished it. No distortion of lower symmetry was looked for, except any that an order of spins or orbitals brings, so the crystal may be unstable against one.", "The values with spin–orbit coupling rest on a further run, with no atom moved. All the others leave it out.", "The hull is built from a list of measured and predicted phases of these elements, in the same method. Most of those were relaxed by a learned potential and then loosely by DFT, which in a few left the potential's cell as it was.", "In our tests the cohesive energies of 22 transition metals missed by 0.4 eV per atom on average, and a compound carries its elements' errors in proportion.", "The states at the Fermi level are averaged over about 0.1 eV.", "A label such as Ti1 counts that element's sites, in the structure's order.", "The formation energy is relative to hcp Hf, ω-Ti (lower in r²SCAN than its usual form) and graphite.", "Our list of phases has no other structure of this formula, so none was compared."], "values": {"formation_energy_eV_per_atom": -0.941, "energy_above_hull_meV_per_atom": 51, "cohesive_energy_eV_per_atom": 7.3, "band_gap_eV": 0.0, "states_at_fermi_level_per_eV_per_atom": 0.25, "unenhanced_sommerfeld_coefficient_mJ_per_K2_per_mol_of_atoms": 0.6, "density_g_per_cm3": 8.26, "volume_Å3_per_atom": 12.26, "magnetic_order": "none", "formation_energy_with_spin_orbit_eV_per_atom": -0.941, "band_gap_with_spin_orbit_eV": 0.0, "states_at_fermi_level_with_spin_orbit_per_eV_per_atom": 0.26, "dimensions_of_bonding": 3, "is_polar": false, "nearest_neighbours_Å": {"Ti–C": 2.07, "Hf–C": 2.18}, "neighbours": {"Hf": "4 C (2 at 2.18, 1 at 2.25 and 1 at 2.32 Å), 7 Ti at 3.06 to 3.36 Å and 5 Hf (2 at 3.14, 2 at 3.15 and 1 at 3.26 Å)", "Ti1": "6 C (4 at 2.22 and 2 at 2.24 Å), 8 Ti (4 at 3.06, 2 at 3.07 and 2 at 3.15 Å) and 4 Hf at 3.10 Å [TiC₆ octahedron]", "Ti2": "5 C (1 at 2.07, 2 at 2.18 and 2 at 2.21 Å), 7 Ti at 2.93 to 3.15 Å and 5 Hf (1 at 3.06, 2 at 3.25 and 2 at 3.36 Å)", "C1": "3 Hf (2 at 2.18 and 1 at 2.32 Å) and 3 Ti (2 at 2.21 and 1 at 2.24 Å)", "C2": "5 Ti (1 at 2.07, 2 at 2.18 and 2 at 2.22 Å) and 1 Hf at 2.25 Å"}, "lowest_mixture_of_other_formulas": [{"formula": "Hf6C5", "space_group": "C2/m", "share_of_atoms": 0.407, "formation_energy_eV_per_atom": -1.04, "structure_is_from": "Alexandria"}, {"formula": "Ti6C5", "space_group": "C2/m", "share_of_atoms": 0.407, "formation_energy_eV_per_atom": -0.984, "structure_is_from": "Alexandria"}, {"formula": "Ti3C2", "space_group": "Fddd", "share_of_atoms": 0.185, "formation_energy_eV_per_atom": -0.903, "structure_is_from": "Alexandria"}], "energy_above_that_mixture_meV_per_atom": 51}, "structure": {"cell": {"a": 10.311, "b": 3.152, "c": 7.702, "beta": 118.15}, "sites": [["Hf", "4i", 0.3988, 0, 0.6108], ["Ti", "2a", 0, 0, 0], ["Ti", "4i", 0.2109, 0, 0.8214], ["C", "4i", 0.2008, 0, 0.2955], ["C", "4i", 0.3953, 0, 0.096]], "relaxed_in": "r²SCAN", "before_relaxation": {"source": "a calculated one from the Alexandria database", "space_group": "C2/m", "cell": {"a": 10.339, "b": 3.16, "c": 7.716, "beta": 118.1}, "sites": [["Hf", "4i", 0.3986, 0, 0.6107], ["Ti", "2a", 0, 0, 0], ["Ti", "4i", 0.2105, 0, 0.8211], ["C", "4i", 0.2012, 0, 0.2954], ["C", "4i", 0.3956, 0, 0.096]]}}, "notes_on_the_results": {"notes": ["No lower state came from starting with parallel spins.", "Its electrons could fill whole bands, but these overlap the next by at least 1.38 eV."]}, "run_times": {"relaxation_and_ground_state": ["The learned potential PET-MAD, first guess at the structure, which DFT may not use (9 atoms): 10 s on 4 vCPUs (Intel Xeon).", "r²SCAN single point, 5 runs (9 atoms): from 8 s (288 k-points, light settings) to 30 s (800 k-points) on 4 vCPUs, summing to 80 s.", "r²SCAN relaxation (9 atoms, 400 k-points, 5 steps): 6 s on 16 vCPUs (AMD EPYC).", "r²SCAN single point with band energies (9 atoms, 432 k-points, bands at 571 k-points): 36 s on 4 vCPUs (Intel Xeon 6975P-C).", "r²SCAN single point with density of states (9 atoms, 189 k-points, 1,512-point k-mesh for the density of states): 36 s on 4 vCPUs (AMD EPYC 7R43).", "r²SCAN+SOC single point with density of states (9 atoms, 189 k-points, 1,512-point k-mesh for the density of states): 4 s on one H100 GPU.", "Together these used 12 vCPU-minutes and 4 s of an H100."]}}